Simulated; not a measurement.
{"material": "La2B3Cl", "space_group": "P-6m2 (187)", "method": "Plane-wave PAW DFT in our DFT code, on a perfect, fully ordered crystal, which may really be disordered, or stable only at another pressure or temperature. The main method, r²SCAN, relaxed it at 0 K within its space group, and searched its primitive cell for a lower electronic or magnetic state. Its Fermi surface is in r²SCAN, PBEsol, LAK (the meta-GGA of Lebeda, Aschebrock and Kümmel), HSE06 and r²SCAN with spin–orbit coupling, all from that structure and any moments, with no further search. Spin–orbit coupling is left out unless it's named. The interpolated bands were cut into sheets at a row of energies, for a thermal mean at 295 K, and Chambers's formula was summed over the electrons' semiclassical orbits on them, without magnetic breakdown. Except in any section on phonons, the scattering isn't calculated. Every state is assumed to have either the same mean free path λ or the same relaxation time, whose size then cancels from the weak-field Hall coefficient. In r²SCAN, PBEsol, LAK, HSE06 and r²SCAN with spin–orbit coupling the sheets are the program's coarser ones, since the run with the usual ones failed. The Hall tensors for assumed scattering in r²SCAN, PBEsol, LAK, HSE06 and r²SCAN with spin–orbit coupling, at 295 K, and any bands' parts of them, come instead from further runs, in which our own code summed the weak-field limit of Chambers's formula over the sheets' triangles, with no orbits. Those sheets were cut at the usual accuracy.", "definitions": "The Hall tensor R is that of E = (R B) × J, and is negative for electrons. Its mean is a third of its trace. The Hall density is 1/|eR|, from that mean, and counts the carriers only for a single round pocket. ρλ is the resistivity times an equal path, and its mean is that of the mean conductivity. The Hall mobility is the size of the mean R over the mean resistivity, so in an anisotropic metal it mixes directions. It's left out where the anisotropy is extreme, or puts it above the mobility for every choice of axes. The ballistic conductance is per area of the named plane. x lies along a, y in the plane of a and b, and z at right angles to both.", "tests": "Our tests, as shares of a Hall tensor's largest component (or of 0.5e-10 m³/C, if that is more), for assumed scattering: in the main method, finer meshes and sheets moved about 4,000 metals' tensors at 0 K by a median 0.3%, about one in 100 by over 10%, and the worst by 56%. Our own sum over the triangles stands in for the orbits where the usual sheets failed, where ρλ differs over tenfold between directions, or where the tensors at 0 and 295 K lie very far apart. In PBEsol, VASP with BoltzTraP2 repeated 131 cells of up to 8 atoms within a median 2.5% for equal paths and 5% for equal times, though a tenth were over about 20% off, and the worst 73%. The finer settings moved the mean transverse magnetoresistance at 100 T nm by a median 0.3% of itself and up to 20%, where it's over 0.001%. HSE06's k-mesh is twice as coarse as the others', and neither it nor the phonons' meshes were tested.", "lab_check": "Our Hall coefficients missed their lab check, which was fixed beforehand for equal paths. In 15 nonmagnetic compounds at room temperature, two of them silicides and none an aluminide, the main method's differed from the measured ones by a median 59%, with one sign wrong, and 5 of 14 elements' signs were wrong too. For equal times the compounds' differed by 57%, with no sign wrong. With the phonons' own scattering they differed by 39%, with no sign wrong, in the 14 that gave a value. Most of the measurements are of films or were read off figures, and three doubtful ones were left out. Other studies of three of our worst misses, which we looked for only afterwards, differ from those used by up to tenfold and lie nearer to ours, so these figures may overstate our errors up to twofold.", "doubts": ["Some of these results are doubtful; see the notes after them."], "with_the_phonons'_scattering": "Its phonons weren't calculated, so its stability is unchecked too.", "Hall_coefficient_at_295_K_for_assumed_scattering_1e-10_m3_C": {"r²SCAN": {"equal_mean_free_paths": {"field along a": -1.94, "field along c": -4.83, "mean": -2.9}, "equal_relaxation_times": {"field along a": 5.71, "field along c": 32.0, "mean": 14.5}}, "PBEsol": {"equal_mean_free_paths": {"field along a": -3.01, "field along c": -0.037, "mean": -2.02}, "equal_relaxation_times": {"field along a": 4.14, "field along c": 30.3, "mean": 12.9}}, "LAK": {"equal_mean_free_paths": {"field along a": -1.29, "field along c": -4.79, "mean": -2.46}, "equal_relaxation_times": {"field along a": 6.47, "field along c": 34.4, "mean": 15.8}}, "HSE06": {"equal_mean_free_paths": {"field along a": 1.93, "field along c": 10.2, "mean": 4.67}, "equal_relaxation_times": {"field along a": 11.9, "field along c": 43.4, "mean": 22.4}}, "r²SCAN with spin–orbit coupling": {"equal_mean_free_paths": {"field along a": -1.78, "field along c": -4.61, "mean": -2.73}, "equal_relaxation_times": {"field along a": 6.05, "field along c": 31.8, "mean": 14.7}}}, "its_mean_for_equal_paths": {"sign": "The methods disagree on its sign.", "range_across_methods_1e-10_m3_C": 7.57, "as_percent_of_their_mean_size": 260.0, "equal_times_give_the_opposite_sign_in": ["r²SCAN", "PBEsol", "LAK", "r²SCAN with spin–orbit coupling"]}, "from_that_mean": {"HSE06": {"sign": "as of holes", "Hall_density_1e22_per_cm3": 1.34, "Hall_density_per_atom": 0.243, "Hall_mobility_for_each_nm_of_path_cm2_V_s": 0.996}}, "by_band_in_r²SCAN_for_equal_paths": {"about": "The bands near the Fermi level, upwards in energy, but for those with next to no part. Two that a screw axis sticks together on a face of the zone count as one.", "bands": [{"percent_of_the_conductivity": 0.0, "part_of_the_mean_Hall_coefficient_1e-10_m3_C": 0.022}, {"percent_of_the_conductivity": 48.5, "part_of_the_mean_Hall_coefficient_1e-10_m3_C": 10.3}, {"percent_of_the_conductivity": 47.0, "part_of_the_mean_Hall_coefficient_1e-10_m3_C": -11.3}, {"percent_of_the_conductivity": 4.5, "part_of_the_mean_Hall_coefficient_1e-10_m3_C": -1.97}]}, "magnetoresistance": {"about": "The rise of the resistivity in a field, in % and to no finer than 0.001, for equal paths. It depends only on the field times the path. A mean is over fields and currents along x, y and z. These values have no lab check.", "transverse_mean": {"r²SCAN": {"100 T nm": 3.0, "1000 T nm": 83.0}, "PBEsol": {"100 T nm": 2.8, "1000 T nm": 79.0}, "LAK": {"100 T nm": 2.9, "1000 T nm": 81.0}, "HSE06": {"100 T nm": 1.5, "1000 T nm": 56.0}, "r²SCAN with spin–orbit coupling": {"100 T nm": 3.0, "1000 T nm": 83.0}}, "longitudinal_mean": {"r²SCAN": {"100 T nm": 1.4, "1000 T nm": 25.0}, "PBEsol": {"100 T nm": 1.3, "1000 T nm": 26.0}, "LAK": {"100 T nm": 1.5, "1000 T nm": 26.0}, "HSE06": {"100 T nm": 0.61, "1000 T nm": 16.0}, "r²SCAN with spin–orbit coupling": {"100 T nm": 1.4, "1000 T nm": 26.0}}, "in_r²SCAN_at_100_T_nm": {"field along x": {"current along x": 2.0, "current along y": 4.7, "current along z": 1.5}, "field along y": {"current along x": 4.7, "current along y": 2.0, "current along z": 1.5}, "field along z": {"current along x": 2.7, "current along y": 2.7, "current along z": 0.28}}}, "Fermi_surface": {"r²SCAN": {"rho_lambda_1e-16_ohm_m2": {"along a": 46.3, "along c": 34.1, "mean": 41.4}, "mean_speed_1e5_m_s": 2.44, "ballistic_conductance_1e15_S_m2": {"(0001)": 0.196, "(10-10)": 0.165, "(11-20)": 0.165, "(10-11)": 0.187}}, "PBEsol": {"rho_lambda_1e-16_ohm_m2": {"along a": 45.8, "along c": 32.4, "mean": 40.3}, "mean_speed_1e5_m_s": 2.35, "ballistic_conductance_1e15_S_m2": {"(0001)": 0.204, "(10-10)": 0.167, "(11-20)": 0.167, "(10-11)": 0.193}}, "LAK": {"rho_lambda_1e-16_ohm_m2": {"along a": 47.2, "along c": 34.1, "mean": 41.8}, "mean_speed_1e5_m_s": 2.49, "ballistic_conductance_1e15_S_m2": {"(0001)": 0.195, "(10-10)": 0.162, "(11-20)": 0.162, "(10-11)": 0.185}}, "HSE06": {"rho_lambda_1e-16_ohm_m2": {"along a": 57.6, "along c": 34.2, "mean": 46.9}, "mean_speed_1e5_m_s": 3.14, "ballistic_conductance_1e15_S_m2": {"(0001)": 0.185, "(10-10)": 0.136, "(11-20)": 0.136, "(10-11)": 0.167}}, "r²SCAN with spin–orbit coupling": {"rho_lambda_1e-16_ohm_m2": {"along a": 46.4, "along c": 34.2, "mean": 41.5}, "mean_speed_1e5_m_s": 2.41, "ballistic_conductance_1e15_S_m2": {"(0001)": 0.195, "(10-10)": 0.165, "(11-20)": 0.165, "(10-11)": 0.186}}}, "at_0_K": {"Hall_coefficient_1e-10_m3_C": {"r²SCAN": {"equal_mean_free_paths": {"field along a": -4.73, "field along c": -15.6, "mean": -8.34}, "equal_relaxation_times": {"field along a": 4.82, "field along c": 29.1, "mean": 12.9}}, "PBEsol": {"equal_mean_free_paths": {"field along a": -4.53, "field along c": 5.22, "mean": -1.28}, "equal_relaxation_times": {"field along a": 3.33, "field along c": 30.8, "mean": 12.5}}, "LAK": {"equal_mean_free_paths": {"field along a": -5.24, "field along c": -11.4, "mean": -7.28}, "equal_relaxation_times": {"field along a": 5.34, "field along c": 31.2, "mean": 13.9}}, "HSE06": {"equal_mean_free_paths": {"field along a": 0.822, "field along c": 16.9, "mean": 6.19}, "equal_relaxation_times": {"field along a": 11.3, "field along c": 43.1, "mean": 21.9}}, "r²SCAN with spin–orbit coupling": {"equal_mean_free_paths": {"field along a": -3.29, "field along c": -18.5, "mean": -8.35}, "equal_relaxation_times": {"field along a": 5.15, "field along c": 28.0, "mean": 12.8}}}, "largest_change_of_a_component_with_finer_meshes_and_sheets_in_r²SCAN": {"equal_mean_free_paths": {"1e-10_m3_C": 0.029, "percent_of_the_largest_component": 0.2}, "equal_relaxation_times": {"1e-10_m3_C": 0.089, "percent_of_the_largest_component": 0.3}}}, "copper_calculated_likewise": {"Hall_coefficient_at_295_K_1e-10_m3_C": {"with_the_phonons'_scattering": {"r²SCAN": -0.399, "PBEsol": -0.389, "RPBE": -0.477}, "equal_mean_free_paths": {"r²SCAN": -0.357, "PBEsol": -0.358, "LAK": -0.35, "HSE06": -0.375}, "equal_relaxation_times": {"r²SCAN": -0.452, "PBEsol": -0.453, "LAK": -0.444, "HSE06": -0.472}}, "transverse_magnetoresistance_at_100_T_nm_percent": {"r²SCAN": 0.027, "PBEsol": 0.027, "LAK": 0.027, "HSE06": 0.028}}, "structure_in_r²SCAN": {"conventional_cell": {"lengths_A": [7.8157, 7.8157, 8.2424], "angles_deg": [90.0, 90.0, 120.0]}, "primitive_vectors_A": [[7.8157, 0.0, 0.0], [-3.9078, 6.7686, 0.0], [0.0, 0.0, 8.2424]], "fractional_sites": [["La", 0.0, 0.0, 0.2403], ["La", 0.0, 0.0, 0.7597], ["La", 0.5005, 0.4995, 0.2263], ["La", 0.5005, 0.0011, 0.2263], ["La", 0.9989, 0.4995, 0.2263], ["La", 0.5005, 0.4995, 0.7737], ["La", 0.5005, 0.0011, 0.7737], ["La", 0.9989, 0.4995, 0.7737], ["B", 0.1395, 0.8605, 0.0], ["B", 0.1395, 0.2789, 0.0], ["B", 0.7211, 0.8605, 0.0], ["B", 0.2628, 0.7372, 0.0], ["B", 0.2628, 0.5257, 0.0], ["B", 0.4743, 0.7372, 0.0], ["B", 0.7372, 0.2628, 0.0], ["B", 0.7372, 0.4745, 0.0], ["B", 0.5255, 0.2628, 0.0], ["B", 0.861, 0.139, 0.0], ["B", 0.861, 0.722, 0.0], ["B", 0.278, 0.139, 0.0], ["Cl", 0.3333, 0.6667, 0.5], ["Cl", 0.8309, 0.1691, 0.5], ["Cl", 0.8309, 0.6617, 0.5], ["Cl", 0.3383, 0.1691, 0.5]]}, "notes_on_the_results": {"doubts": ["In HSE06 the program warned of a possible lower state, with a gap or unpaired spins, though true metals can get that warning too. None was searched for.", "The mean Hall coefficient's sign depends on the scattering: r²SCAN's for equal paths is the opposite of that for equal times, and so may be wrong.", "In r²SCAN its bands' parts of the mean Hall coefficient for equal paths nearly cancel, so unequal scattering could change even its sign.", "In PBEsol the Hall tensor's terms change sharply with energy, which our row of energies may not resolve, so at 295 K it may be 10% off or more."]}, "run_times": ["relaxation of the crystal in our DFT code, with no result as it ran out of memory: 1,555 s on 32 vCPUs (Intel Xeon).", "r²SCAN relaxation of the crystal, with a search for lower electronic states, in our DFT code (24 atoms): 224 s on one H100.", "r²SCAN Fermi sheets at 295 K, with their orbits in a magnetic field, in our DFT code, in which at least one calculation stopped for want of memory: 364 s on 16 vCPUs (Intel Xeon).", "r²SCAN Fermi sheets at 295 K, with their orbits in a magnetic field, in our DFT code (24 atoms): 325 s on 16 vCPUs (AMD EPYC 9755).", "r²SCAN Fermi sheets at 0 K, with their orbits in a magnetic field, in our DFT code, 2 runs (24 atoms): 43 to 218 s each on 16 vCPUs (AMD EPYC).", "PBEsol Fermi sheets at 295 K, with their orbits in a magnetic field, in our DFT code, in which at least one calculation stopped for want of memory: 666 s on 16 vCPUs (Intel Xeon).", "PBEsol Fermi sheets at 295 K, with their orbits in a magnetic field, in our DFT code (24 atoms): 387 s on 16 vCPUs (Intel Xeon).", "PBEsol Fermi sheets at 0 K, with their orbits in a magnetic field, in our DFT code (24 atoms): 195 s on 16 vCPUs (Intel Xeon).", "LAK Fermi sheets at 295 K, with their orbits in a magnetic field, in our DFT code, in which at least one calculation stopped for want of memory: 162 s on 16 vCPUs (AMD EPYC).", "LAK Fermi sheets at 295 K, with their orbits in a magnetic field, in our DFT code (24 atoms): 132 s on 16 vCPUs (AMD EPYC).", "LAK Fermi sheets at 0 K, with their orbits in a magnetic field, in our DFT code (24 atoms): 126 s on 16 vCPUs (AMD EPYC 9755).", "HSE06 Fermi sheets at 295 K, with their orbits in a magnetic field, in our DFT code, in which at least one calculation stopped for want of memory: 750 s on 16 vCPUs (Intel Xeon).", "HSE06 Fermi sheets at 295 K, with their orbits in a magnetic field, in our DFT code (24 atoms): 309 s on 16 vCPUs (Intel Xeon).", "HSE06 Fermi sheets at 0 K, with their orbits in a magnetic field, in our DFT code (24 atoms): 825 s on 16 vCPUs (Intel Xeon).", "r²SCAN with spin–orbit coupling Fermi sheets at 295 K, with their orbits in a magnetic field, in our DFT code, in which at least one calculation stopped for want of memory: 1,468 s on 16 vCPUs (Intel Xeon).", "r²SCAN with spin–orbit coupling Fermi sheets at 295 K, with their orbits in a magnetic field, in our DFT code (24 atoms): 402 s on 16 vCPUs (AMD EPYC).", "r²SCAN with spin–orbit coupling Fermi sheets at 0 K, with their orbits in a magnetic field, in our DFT code (24 atoms): 450 s on 16 vCPUs (Intel Xeon).", "r²SCAN Fermi sheets at 295 K, for the sum over their triangles, in our DFT code, in which at least one calculation stopped for want of memory: 689 s on 16 vCPUs (Intel Xeon).", "r²SCAN Fermi sheets at 295 K, for the sum over their triangles, in our DFT code (24 atoms): 1,318 s on 32 vCPUs (Intel Xeon).", "PBEsol Fermi sheets at 295 K, for the sum over their triangles, in our DFT code, in which at least one calculation stopped for want of memory: 198 s on 16 vCPUs (AMD EPYC).", "PBEsol Fermi sheets at 295 K, for the sum over their triangles, in our DFT code (24 atoms): 555 s on 32 vCPUs (AMD EPYC).", "LAK Fermi sheets at 295 K, for the sum over their triangles, in our DFT code, in which at least one calculation stopped for want of memory: 266 s on 16 vCPUs (AMD EPYC).", "LAK Fermi sheets at 295 K, for the sum over their triangles, in our DFT code (24 atoms): 1,008 s on 32 vCPUs (AMD EPYC).", "HSE06 Fermi sheets at 295 K, for the sum over their triangles, in our DFT code (24 atoms): 1,755 s on 16 vCPUs (Intel Xeon).", "r²SCAN with spin–orbit coupling Fermi sheets at 295 K, for the sum over their triangles, in our DFT code, in which at least one calculation stopped for want of memory: 962 s on 16 vCPUs (AMD EPYC).", "r²SCAN with spin–orbit coupling Fermi sheets at 295 K, for the sum over their triangles, in our DFT code, in which at least one calculation stopped for want of memory: 1,593 s on 32 vCPUs (Intel Xeon).", "r²SCAN with spin–orbit coupling Fermi sheets at 295 K, for the sum over their triangles, in our DFT code (24 atoms): 2,167 s on 32 vCPUs (AMD EPYC)."]}